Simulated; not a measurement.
{"formula": "MgCrV(PO4)2F2", "space_group": "P-1", "property": "a calculation that gave no result", "of": {"calculation": "a core-hole calculation", "settings": {"element": "Mg", "functional": "hse06"}}, "method": {"name": "a core-hole calculation in HSE06, for the crystal as relaxed in r²SCAN+U (U = 1 eV on Cr and 1 eV on V)", "program": "dft"}, "notes": ["The remaining notes are on the crystal's structure and ground state.", "In our tests on oxides, the gap in r²SCAN with a U missed measured ones by 0.5 eV on average, and was about as often too wide as too narrow.", "r²SCAN+U can choose the wrong magnetic order, or give one to a crystal that really has none."], "structure": {"cell": {"a": 5.087, "b": 5.384, "c": 7.277, "alpha": 110.87, "beta": 108.65, "gamma": 91.8}, "sites": [["Mg", "1a", 0, 0, 0], ["Cr", "1c", 0, 0.5, 0], ["V", "1f", 0.5, 0, 0.5], ["P", "2i", 0.3834, 0.6038, 0.7453], ["O", "2i", 0.1791, 0.6812, 0.8688], ["O", "2i", 0.3095, 0.3103, 0.0897], ["O", "2i", 0.3231, 0.3014, 0.6261], ["O", "2i", 0.3466, 0.769, 0.6112], ["F", "2i", 0.1443, 0.8538, 0.2311]], "relaxed_in": "r²SCAN+U (U = 1 eV on Cr and 1 eV on V)", "starting_structure": "a calculated one from the Materials Project"}, "ground_state": {"method": "r²SCAN+U", "program": "dft", "energy_above_hull_meV_per_atom": 39, "magnetic_order": "antiferromagnetic"}, "notes_on_the_results": {"notes": ["The supercell needed more memory than a run is given here."]}, "run_times": {"this_calculation": ["HSE06 single point (30 atoms, 32 k-points, spin-polarised): 11 min on 16 vCPUs (AMD EPYC).", "PBEsol+U DFPT permittivity and Born charges with their ground state (30 atoms, 64 k-points, further k-points of its own for the field's response, spin-polarised): 2.1 min on 16 vCPUs (AMD EPYC).", "pydefect, image-charge correction: 2 s on 4 vCPUs (AMD EPYC).", "HSE06 ΔSCF core-level binding energy from a ground state and a core-hole run, out of memory (120 atoms, 8 k-points, spin-polarised): 21 s on 32 vCPUs (Intel Xeon).", "Together these used 3.7 vCPU-hours."]}}